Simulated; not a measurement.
{"step": "Si–H → H in one of that atom's back bonds, in a cell of charge −1", "site": "a dangling bond on Si, backed by two C and one N", "place": "0.6 Å into the 4H-SiC from interface 2, 4H-SiC(11-20) under nitrided SiO₂", "stack": "nitrided SiO₂ on 4H-SiC(11-20)", "series": ["H that leaves one passivated site, to end in a back bond (at H164, a dangling bond on Si, backed by two C and one N) in a stack of nitrided SiO₂ on 4H-SiC(11-20), by the charge"], "model": "The clean cell has 251 atoms and is 10.7 × 10.1 Å in the plane. It repeats 15 Å of 4H-SiC and 12 Å of amorphous SiO₂, with no vacuum. In the plane the 4H-SiC has r²SCAN's lattice constant (a = 3.078 Å). The film is one small, fully bonded network of about 2.3 g/cm³, which stands in for the glass. Each face has seven Si–O and one C–Si bonds to the film, with six threefold N atoms in place of C. The cell is one of 48 networks that were annealed by switching bonds under a model of springs, with four H atoms on chosen sorts of site. The learned potential PET-MAD relaxed the lowest, and r²SCAN chose among eight for a low energy, a clean gap, a small field in the channel and a usual density. The cell was aged until 47 anneals and pushes with PET-MAD proposed nothing that r²SCAN put 0.01 eV lower. r²SCAN then relaxed its atoms and its period. A real interface has many local structures, and this is only one.", "method": "Plane-wave PAW DFT in our DFT code, with waves that fade out about a cutoff of 510 eV and end at 561, the one k-point (¼, ¼, ¼) and 0.01 eV of Gaussian smearing. A model of springs sketched routes for this step, with its possible partners and the sides from which they meet. A learned potential followed those, and proposed 2 routes. The meta-GGA r²SCAN took a single point at each one's top, and relaxed the ends of each, with all atoms free in a fixed lattice. It ran a climbing-image nudged elastic band of five inner images on 2 of them, and the one with about the lowest top is given, with a preference for the named bonds and for low ends. The screened hybrid HSE06 then relaxed that route's ends and band again. The values in the double range-separated hybrid HISS are single points on HSE06's structures. A charge's periodic images are removed by this study's own solution of Komsa and Pasquarello's model for layered dielectrics. A band edge is the bulk's in the same functional, lined up by the potential in its layer. Every functional's start, top and end were solved with a search for lower electronic states. This is one step at one site of one model, and another mechanism can be lower. The energies have no vibrations, tunnelling or temperature.", "known_errors": "Against 10 measured activation energies of H₂'s reaction with dangling bonds and of the H's loss, with zero-point terms, HSE06 was 0.35 eV off on average (16% of their size). That missed our marks, but beat predicting no change between like cases. The others' mean misses were: HISS 0.36 eV (17%), r²SCAN 0.39 eV (18%). At the Si and Ge of a channel, its barriers counted from H₂ in the gas were on average 0.33 eV too low (21%), and its energies to free an H atom 0.48 eV too high (18%). Some of the measured barriers count from H₂ dissolved in the oxide, which could move that first error by 0.1 eV (6%) either way. Those are all in Si, SiGe, SiC or SiO₂, and no other material's, passivant's or step's energy was checked. In 162 cases drawn at random, a wider search from another seed found a top over 0.1 eV lower in r²SCAN for 11, by up to 1.05 eV (65% of its barrier). In 124 cases, VASP's r²SCAN barrier on the same structures differed by 0.01 eV on average (0.9%).", "notes": ["In HSE06 and r²SCAN H252 ends on C8 alone, and not midway in a bond.", "In HSE06, HISS and r²SCAN the start has an electron in the stack's own bands, or on atoms further from the site. Its energy then may depend on this thin cell, so no barrier or reaction energy uses it."], "conventions": "The reaction energy is the end's less the start's. Each is this route's own local minimum, with the reactants or the products side by side, and their lowest form can lie well under it. Atoms keep their numbers in the clean stack, but for added ones and the site's own H, which follow those, and z runs across the layers. Each near atom is given in one periodic image, so a bond may cross the cell's edge. An IAO charge is an atom's charge in our DFT code's intrinsic atomic orbitals. This thin cell's gap is wider than the bulk's, so it can hold a carrier on atoms that it would leave in a thick layer.", "bonds_in_HSE06": {"broken": ["Si1–C8", "Si1–H252"], "formed": ["C8–H252"]}, "reverse_barrier_eV": {"HSE06": 0.33, "HISS": 0.37, "r²SCAN": 0.27}, "eV over the neutral passivated site alone and an electron at the conduction edge of 4H-SiC": {"top": {"HSE06": 3.05, "HISS": 3.11, "r²SCAN": 3.03}, "end": {"HSE06": 2.72, "HISS": 2.74, "r²SCAN": 2.76}}, "paths": {"HSE06": {"distance_along_it_angstrom": [0.0, 0.37, 0.83, 1.25, 1.66, 2.13, 2.64], "uncorrected_energy_eV": [0.0, 0.09, 1.17, 1.8, 2.15, 2.4, 2.08], "lengths_angstrom": {"Si1–C8": [1.93, 1.93, 2.29, 2.71, 2.91, 2.93, 3.0], "Si1–H252": [1.47, 1.47, 1.46, 1.45, 1.45, 1.55, 1.91], "C8–H252": [2.8, 2.67, 2.5, 2.37, 2.08, 1.61, 1.14]}}, "r²SCAN": {"distance_along_it_angstrom": [0.0, 0.44, 0.82, 1.27, 1.72, 2.16, 2.65], "uncorrected_energy_eV": [0.0, 0.12, 1.06, 1.73, 2.1, 2.31, 2.05], "lengths_angstrom": {"Si1–C8": [1.93, 1.94, 2.27, 2.72, 2.92, 2.93, 2.98], "Si1–H252": [1.48, 1.47, 1.46, 1.45, 1.46, 1.56, 1.89], "C8–H252": [2.8, 2.64, 2.52, 2.38, 2.06, 1.61, 1.15]}}}, "hydrogen's_vibrations_in_r²SCAN": {"moving_atoms_with_all_others_held": ["H252"], "harmonic_modes_per_cm": {"start": [786, 809, 2225], "top": ["635i", 882, 1673], "end": [952, 979, 2115]}, "zero_point_energy_to_add_eV": {"barrier": {"H": -0.078, "D": -0.055}, "reverse_barrier": {"H": -0.092, "D": -0.065}, "reaction_energy": {"H": 0.014, "D": 0.01}}}, "rates": {"about": "Estimates as (kT/h) exp(−barrier/kT), with any zero-point term above, and with no entropy or tunnelling. They are for atoms that already lie as at that end, so the supply of a reactant isn't in them. A barrier under 0.15 eV has none, nor has a path with no top between its ends, or an end that is held or that lies over a dip. The isotope ratio is from the harmonic partition functions of the modes above. An error of 0.1 eV is a factor of 18 at 125 °C, and of 6 at 400 °C.", "reverse at 125 °C": {"log10_per_second": {"HSE06": 9.9, "HISS": 9.4, "r²SCAN": 10.7}, "spread_in_decades": 1.3, "rate_over_that_with_D_for_every_moving_H": 2.3}, "reverse at 400 °C": {"log10_per_second": {"HSE06": 11.4, "HISS": 11.1, "r²SCAN": 11.8}, "spread_in_decades": 0.7, "rate_over_that_with_D_for_every_moving_H": 1.7}}, "electrons_in_HSE06": {"gap of 4H-SiC, eV": 3.13, "start": {"iao_charges": {"H252": -0.12, "Si1": 1.02, "C8": -1.09}, "hirshfeld_spins": {"Si71": 0.02, "Si79": 0.02, "Si91": 0.02, "Si83": 0.02}}, "top": {"iao_charges": {"H252": 0.01, "Si1": 0.47, "C8": -1.11}, "hirshfeld_spins": {"Si1": 0.34, "C8": 0.16}, "localised orbitals over the valence edge of 4H-SiC": [{"eV": 1.54, "spin": "down", "filling": 1.0, "largest_shares": {"Si1": 0.31, "C8": 0.21, "H252": 0.11, "C20": 0.06}}, {"eV": 2.59, "spin": "up", "filling": 1.0, "largest_shares": {"Si1": 0.28, "C8": 0.2, "H252": 0.1}}, {"eV": 4.22, "spin": "down", "filling": 0.0, "largest_shares": {"Si1": 0.14, "C8": 0.07, "H252": 0.04}}]}, "end": {"iao_charges": {"H252": 0.14, "Si1": 0.25, "C8": -1.04}, "hirshfeld_spins": {"Si1": 0.37, "Si29": 0.08, "C8": 0.07, "Si11": 0.06}, "localised orbitals over the valence edge of 4H-SiC": [{"eV": 1.41, "spin": "down", "filling": 1.0, "largest_shares": {"Si1": 0.48, "C20": 0.13, "N2": 0.08}}, {"eV": 2.96, "spin": "up", "filling": 1.0, "largest_shares": {"Si1": 0.33, "H252": 0.11, "C8": 0.07, "Si29": 0.06}}, {"eV": 4.42, "spin": "down", "filling": 0.0, "largest_shares": {"Si1": 0.14, "H252": 0.04, "Si29": 0.04, "C8": 0.03}}]}}, "ends_in_HSE06": {"start": [{"atom": "H252", "bonds_angstrom": {"Si1": 1.475}}, {"atom": "Si1", "bonds_angstrom": {"H252": 1.475, "N2": 1.774, "C20": 1.897, "C8": 1.927}, "bond_angles_degrees": [106.4, 106.6, 108.6, 109.6, 109.9, 115.4]}, {"atom": "C8", "bonds_angstrom": {"Si176": 1.904, "Si1": 1.927, "Si21": 1.95, "Si7": 1.964}, "bond_angles_degrees": [100.7, 104.3, 108.5, 110.3, 113.5, 118.1]}], "end": [{"atom": "H252", "bonds_angstrom": {"C8": 1.138}}, {"atom": "Si1", "bonds_angstrom": {"N2": 1.844, "C20": 2.015}, "bond_angles_degrees": [102.9]}, {"atom": "C8", "bonds_angstrom": {"H252": 1.138, "Si176": 1.87, "Si7": 1.892, "Si21": 1.925}, "bond_angles_degrees": [98.0, 100.7, 104.5, 111.8, 112.9, 127.6]}]}, "near_atoms_in_HSE06_angstrom": {"start": {"H252": [-1.4, 0.2, -0.49], "Si1": [-0.67, 0.51, 0.75], "C8": [1.11, -0.24, 0.67], "Si176": [2.22, 0.58, -0.64], "Si7": [1.02, -2.2, 0.71], "N2": [-0.74, 2.27, 0.95], "C20": [-1.58, -0.24, 2.23], "O245": [-0.18, -1.34, -2.47], "O193": [1.78, 0.34, -2.17], "Si21": [1.97, 0.38, 2.31], "N6": [-0.61, -2.84, 0.95], "O213": [2.3, 2.21, -0.42], "O229": [-0.61, 1.14, -3.05], "O250": [1.56, -2.99, -0.67], "Si17": [0.2, 2.9, 2.31], "C22": [1.97, 2.27, 2.32], "Si33": [-0.7, 0.38, 3.82], "O207": [-3.33, -2.08, -0.51], "Si11": [-2.32, 3.02, 0.79], "O223": [3.77, 0.06, -0.44], "Si29": [-3.37, 0.41, 2.28], "C26": [2.01, -2.79, 2.22], "O210": [-2.94, 2.72, -0.7], "C28": [3.73, -0.22, 2.35], "C30": [-3.34, 2.3, 2.22]}, "top, those over 0.1 Å from the start": {"H252": [0.0, 0.0, 0.0], "Si1": [-1.27, 0.69, 0.56], "C8": [1.43, -0.42, 0.6], "Si176": [2.36, 0.51, -0.68], "Si7": [1.12, -2.24, 0.69], "N2": [-0.81, 2.38, 0.95], "O193": [1.87, 0.31, -2.22], "O250": [1.6, -3.11, -0.67], "O223": [3.96, 0.11, -0.53], "O210": [-3.05, 2.87, -0.69]}, "end, those over 0.1 Å from the start": {"H252": [0.38, -0.05, 0.29], "Si1": [-1.37, 0.69, 0.48], "C8": [1.42, -0.41, 0.59], "Si176": [2.4, 0.52, -0.71], "Si7": [1.12, -2.28, 0.69], "N2": [-0.82, 2.39, 0.95], "O193": [1.88, 0.31, -2.23], "O250": [1.62, -3.12, -0.67], "O223": [3.97, 0.09, -0.52], "O210": [-3.06, 2.9, -0.68]}}, "other_routes_in_r²SCAN": ["Its top lies 0.06 eV over the given one's."], "run_times": ["r²SCAN relaxation in our DFT code (251 atoms): 35 s on 16 vCPUs (AMD EPYC).", "r²SCAN single point with a search for lower states in our DFT code (251 atoms): 76 s on 16 vCPUs (AMD EPYC).", "sketches of the reaction's routes from a model of springs: 5 s on 2 vCPUs (AMD EPYC).", "searches for saddles and their ends with a learned potential, and not DFT (251 atoms): 18 s on one shared H100.", "r²SCAN single point in our DFT code, 2 runs (251 atoms): 116 to 135 s each on 16 vCPUs (Intel Xeon, Intel Xeon Platinum 8375C).", "r²SCAN relaxation of a reaction's end in our DFT code, 4 runs (251 atoms): 73 to 190 s each on 16 vCPUs (AMD EPYC, AMD EPYC 9755, Intel Xeon).", "r²SCAN elastic band in our DFT code, 2 runs (251 atoms): 72 to 76 s each on one H100.", "r²SCAN single point with a search for lower states in our DFT code, 3 runs (251 atoms): 11 to 13 s each on one H100.", "HSE06 relaxation in our DFT code (251 atoms): 246 s on 16 vCPUs (AMD EPYC).", "HSE06 single point with a search for lower states in our DFT code (251 atoms): 25 s on one H200.", "HSE06 relaxation of a reaction's end in our DFT code (251 atoms): 543 s on 16 vCPUs (AMD EPYC 9R45).", "HSE06 relaxation of a reaction's end in our DFT code (251 atoms): 19 s on one H100.", "HSE06 elastic band in our DFT code (251 atoms): 181 s on one H100.", "HSE06 single point with a search for lower states in our DFT code, 3 runs (251 atoms): 31 to 40 s each on one H100.", "HISS single point with a search for lower states in our DFT code, 3 runs (251 atoms): 43 to 48 s each on one H100.", "HISS single point with a search for lower states in our DFT code (251 atoms): 45 s on one H200.", "r²SCAN displacements of hydrogen in our DFT code, 3 runs (251 atoms): 295 to 598 s each on 16 vCPUs (Intel Xeon)."]}